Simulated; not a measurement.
{"formula": "K4ZnW3O12", "space_group": "P-1", "property": "band gap under pressure", "method": {"name": "r²SCAN, from cells of slightly less and more volume with the shape and atoms relaxed, at 0 K", "program": "dft", "known_error": "In our tests of r²SCAN on nine mostly stiff crystals without moments, the gap's dE/d ln V was on average 1.0 eV from the measured one and its dE/dP 7 meV per GPa, though a soft crystal's error per GPa can be many times that."}, "notes": ["The slopes leave out spin–orbit coupling, which can change them.", "The remaining notes are on the crystal's structure and ground state.", "In a wide-gap oxide of Ti, V, Nb, Ta, Mo or W, the gap in r²SCAN is typically 0 to 15% below the measured edge of absorption, by our tests."], "caution": "Some of these results are doubtful; see the notes after them.", "values": {"gap_slope_with_pressure_meV_per_GPa": null, "gap_slope_with_log_volume_eV": null, "least_direct_gap_slope_with_log_volume_eV": 1.37, "hydrostatic_bulk_modulus_GPa": 29.9}, "structure": {"cell": {"a": 7.864, "b": 9.845, "c": 10.036, "alpha": 94.66, "beta": 106.29, "gamma": 105.76}, "sites": [["K", "1a", 0, 0, 0], ["K", "1d", 0.5, 0, 0], ["K", "2i", 0.1385, 0.8842, 0.5662], ["K", "2i", 0.2479, 0.4744, 0.5311], ["K", "2i", 0.2898, 0.7793, 0.2412], ["Zn", "2i", 0.3352, 0.4452, 0.1347], ["W", "2i", 0.1109, 0.6059, 0.8485], ["W", "2i", 0.2686, 0.2677, 0.8224], ["W", "2i", 0.3789, 0.1869, 0.363], ["O", "2i", 0.0561, 0.2699, 0.703], ["O", "2i", 0.0951, 0.6279, 0.6726], ["O", "2i", 0.1147, 0.4991, 0.1496], ["O", "2i", 0.1775, 0.7773, 0.9516], ["O", "2i", 0.2074, 0.1315, 0.4462], ["O", "2i", 0.2649, 0.271, 1.0027], ["O", "2i", 0.2845, 0.5203, 0.9135], ["O", "2i", 0.2832, 0.094, 0.7868], ["O", "2i", 0.3363, 0.0559, 0.2151], ["O", "2i", 0.3779, 0.36, 0.3156], ["O", "2i", 0.3989, 0.788, 0.5145], ["O", "2i", 0.4663, 0.3777, 0.7805]], "relaxed_in": "r²SCAN", "starting_structure": "a measured one from the Crystallography Open Database"}, "ground_state": {"method": "r²SCAN", "program": "dft", "energy_above_hull_meV_per_atom": 7, "band_gap_eV": 5.02, "band_gap_with_spin_orbit_eV": 4.98, "magnetic_order": "none"}, "notes_on_the_results": {"notes": ["With 2% less and more volume (steps of 0.02 in ln V), and the shape and atoms relaxed, the pressure changes by +0.63 and −0.57 GPa, which is a bulk modulus of 29.9 GPa. Each 1% of volume changes a by 0.40%, b by 0.24% and c by 0.47%, and the angles too.", "The r²SCAN gap changes by −31 meV when squeezed and by +4 meV when stretched. Those make no single slope, as the bottom of the conduction bands moves to another k-point when stretched. The squeezed side alone gives a dE/d ln V of 1.54 eV and the stretched side 0.21, and neither counts as a result.", "The least direct gap changes by −31 meV when squeezed and by +24 meV when stretched, so its dE/d ln V is 1.37 eV and its dE/dP is −45.7 meV per GPa."]}, "run_times": {"this_property": ["r²SCAN relaxation in a fixed cell, 11 runs (40 atoms, 60 k-points): from 31 s (4 steps) to 3.3 min (6 steps) on 16 vCPUs, summing to 17 min.", "r²SCAN single point with band energies, 3 runs (40 atoms, 18 k-points): from 63 s (bands at 65 k-points) to 83 s (bands at 66 k-points) on 16 vCPUs (Intel Xeon), summing to 3.5 min.", "Together these used 5.5 vCPU-hours."]}}